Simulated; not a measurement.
{"formula": "Ba4Hf3TiO12", "space_group": "Amm2", "property": "band gap under pressure", "method": {"name": "r²SCAN, from cells of slightly less and more volume with the shape and atoms relaxed, at 0 K", "program": "dft", "known_error": "In our tests of r²SCAN on nine mostly stiff crystals without moments, the gap's dE/d ln V was on average 1.0 eV from the measured one and its dE/dP 7 meV per GPa, though a soft crystal's error per GPa can be many times that."}, "notes": ["The slopes leave out spin–orbit coupling, which can change them.", "The remaining notes are on the crystal's structure and ground state.", "In a wide-gap oxide of Ti, V, Nb, Ta, Mo or W, the gap in r²SCAN is typically 0 to 15% below the measured edge of absorption, by our tests."], "values": {"gap_slope_with_pressure_meV_per_GPa": -17.5, "gap_slope_with_log_volume_eV": 2.75, "least_direct_gap_slope_with_log_volume_eV": null, "hydrostatic_bulk_modulus_GPa": 157}, "structure": {"cell": {"a": 16.438, "b": 5.881, "c": 5.898}, "sites": [["Ba", "4c", 0.1272, 0, 0], ["Ba", "4c", 0.3808, 0, 0.0103], ["Hf", "2a", 0, 0, 0.4995], ["Hf", "4c", 0.2543, 0, 0.501], ["Ti", "2b", 0.5, 0, 0.5349], ["O", "4c", 0.1273, 0, 0.4989], ["O", "4c", 0.3822, 0, 0.4903], ["O", "4d", 0, 0.2501, 0.2495], ["O", "4e", 0.5, 0.2382, 0.7372], ["O", "8f", 0.2539, 0.2497, 0.7497]], "relaxed_in": "r²SCAN", "starting_structure": "a guess, made by putting other elements into another crystal's structure, and relaxing or resizing it with learned potentials"}, "ground_state": {"method": "r²SCAN", "program": "dft", "energy_above_hull_meV_per_atom": 2, "band_gap_eV": 3.38, "band_gap_with_spin_orbit_eV": 3.37, "magnetic_order": "none"}, "notes_on_the_results": {"notes": ["With 2% less and more volume (steps of 0.02 in ln V), and the shape and atoms relaxed, the pressure changes by +3.29 and −3.00 GPa, which is a bulk modulus of 157 GPa. Each 1% of volume changes a by 0.29%, b by 0.34% and c by 0.36%.", "The r²SCAN gap changes by −60 meV when squeezed and by +50 meV when stretched, so dE/d ln V is 2.75 eV and dE/dP is −17.5 meV per GPa.", "The least direct gap is given no slope, since the cell folds the bands of a smaller one."]}, "run_times": {"this_property": ["r²SCAN relaxation in a fixed cell, 6 runs (20 atoms, 196 k-points): from 38 s (4 steps) to 79 s (7 steps) on 16 vCPUs (AMD EPYC), summing to 5.6 min.", "r²SCAN single point with band energies, 3 runs (20 atoms, 32 k-points): from 13 s (bands at 38 k-points) to 15 s (bands at 39 k-points) on 16 vCPUs (AMD EPYC), summing to 41 s.", "Together these used 1.7 vCPU-hours."]}}